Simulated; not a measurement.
{"step": "SiCl2N(CH3)2* → SiClN(CH3)2* + Cl*", "face": "CoSi₂(111)", "about": "Part of a network of reactions for the thermal atomic layer deposition of CoSi2 on itself. The slab was cut from the crystal at rev-vdW-DF2's lattice (a = 5.349 Å), and is 10.7 Å thick, with its lowest 50% of atoms held and Si outermost. In rev-vdW-DF2 it had the lowest surface energy of 18 endings of 9 low-index faces that aren't polar, each in its smallest cell, at chemical potentials midway between those of the film's equilibria with its two neighbouring solids. In rev-vdW-DF2's tests of this slab with Cl, CO and an adatom, a finer k-mesh than the energies' moved an energy of adsorption by up to 0.02 eV (1.6%), a wider cell (where the site was the same) by 0.01 eV (1.2%), and more held layers by 0.09 eV (7.5%), where the percentages are of those energies' mean size.", "method": "Plane-wave PAW DFT in our DFT code. rev-vdW-DF2 made the structures and vibrations, from starts that learned potentials proposed, and r²SCAN+rVV10, optB88-vdW and RPBE are single points on those structures. optB88-vdW is close kin to rev-vdW-DF2, so their agreement shows little, and RPBE has no dispersion, so it binds large fragments too weakly. A star marks what is adsorbed. Each fragment is alone in its cell on a clean face, where a film that grows is crowded and rough. Energies are electronic, with no zero-point energy unless they say so. The slab is Co36Si72, with its lowest 54 atoms held, in a cell of 1.12 nm² by 27.5 Å, with a dipole correction. Its k-mesh is 2×2 shifted for structures and 3×3 shifted for energies, which are extrapolated from a Gaussian smearing of 0.2 eV. Each energy had a search for lower electronic states. rev-vdW-DF2's also tested for a magnet, and the other methods have spin only where it found one. Wavenumbers are with the slab held still, so by the reduced mass the stretch of a bond to one of its atoms is too low, by up to about half where that atom is much the lighter. Reactants and products are each at their lowest found, and apart, from runs that aren't among those timed here. Atoms count as bonded within 1.22 times the sum of their covalent radii plus 0.1 Å, and hollows of different stacking aren't told apart.", "search": "The learned potential PET-MAD began 18 scans and 40 guesses with the bonds half made, and refined the lowest, which it also tried at 24 other places. Another learned potential climbed from 32 copies of the lowest tops. DFT tried 4 of the lowest paths, and a lower one may exist. Moves between sites and conformers are taken to be faster than the step. One calculator jumped between all these structures, which is the likely cause of any warning on its trajectory's energy.", "known_errors": ["Against 15 barriers of small molecules on Ru, Rh, Ir and NiAl, derived from measurements (three are those of functionals that match molecular beams, one of them RPBE), the mean absolute error was 0.41 eV (46% of the mean size) in rev-vdW-DF2, 0.50 (55%) in r²SCAN+rVV10, 0.35 (39%) in optB88-vdW and 0.16 (18%) in RPBE. On average rev-vdW-DF2 put the 7 from the gas 0.56 eV (77%) too low, the 5 splittings on the surface 0.29 eV (31%) too low and the 3 recombinations 0.28 eV (22%) too high. In rev-vdW-DF2, 29 differences between them of over 0.2 eV (0.87 on average) were 58% off, and 86% had the right sign. So rev-vdW-DF2 missed our pass mark (0.2 eV and 25%, with differences under 50% off and 85% right in sign). RPBE met it. Trends between faces are barely tested. No measured case had a halogen, a precursor or a large ligand, or was on Mo or a silicide.", "A random 162 steps were searched again on PET-MAD alone, about three times as hard and from another seed. In rev-vdW-DF2 its top was over 0.1 eV lower (about 14% of a typical barrier) in 24, and that much higher in 11. Only 10 of the lower ones were converged saddles that lead to the products, and those were at most 0.5 eV lower.", "As a test of the program alone, VASP made r²SCAN+rVV10 single points on the same structures for 1099 steps of smaller fragments without spin. Its barriers differed from our DFT code's by a mean 0.004 eV (0.6% of their mean size), and by at most 0.03."], "outcome": "The top is a saddle that was converged on DFT's forces, with a negative curvature along its mode. DFT relaxations from its two sides gave the structures before and after it. Those could stop at 0.05 eV/Å, so either may be a shelf and no true minimum.", "top_above_the_reactants_eV": {"rev-vdW-DF2": 0.57, "r²SCAN+rVV10": 0.57, "optB88-vdW": 0.58, "RPBE": 0.57, "range": "0.01 eV, 2% of their mean size (0.01 eV without RPBE)"}, "reaction_energy_eV": {"rev-vdW-DF2": 0.33, "r²SCAN+rVV10": 0.23, "optB88-vdW": 0.38, "RPBE": 0.33, "range": "0.15 eV, 47% of their mean size (0.15 eV without RPBE)", "signs": "agree"}, "rates": {"about": "By transition-state theory, at kT/h over the highest in free energy of the top and the two sides, with no tunnelling, diffusion or count of equivalent paths. Where two fragments meet, a constant is per site, and is to be multiplied by both coverages. The adsorbate's atoms vibrate harmonically on a rigid slab, with imaginary modes and those under 50 cm⁻¹ raised to that, which understates the entropy of what is loosely bound.", "°C": [200, 300, 400], "forward": {"rev-vdW-DF2_zero_point_change_to_the_top_eV": -0.04, "rev-vdW-DF2_prefactor_over_the_top_at_300_°C_per_s": "1.0e+13", "log10_rate_constant_per_s": {"rev-vdW-DF2": [7.2, 8.3, 9.0], "r²SCAN+rVV10": [7.3, 8.3, 9.1], "optB88-vdW": [7.1, 8.2, 8.9], "RPBE": [7.2, 8.3, 9.0], "range": [0.2, 0.1, 0.2], "range_without_RPBE": [0.2, 0.1, 0.2]}}, "backward": {"rev-vdW-DF2_zero_point_change_to_the_top_eV": -0.01, "rev-vdW-DF2_prefactor_over_the_top_at_300_°C_per_s": "4.4e+12", "log10_rate_constant_per_s": {"rev-vdW-DF2": [10.2, 10.6, 10.9], "r²SCAN+rVV10": [9.1, 9.7, 10.2], "optB88-vdW": [10.6, 10.9, 11.2], "RPBE": [10.1, 10.5, 10.9], "range": [1.5, 1.2, 1.0], "range_without_RPBE": [1.5, 1.2, 1.0]}}}, "in_rev-vdW-DF2": {"apart": {"SiCl2N(CH3)2*": "N to 1 Si; Si to 1 Co and 2 Si", "SiClN(CH3)2*": "N to 1 Si; Si to 1 Co and 3 Si", "Cl*": "Cl to 1 Co and 1 Si"}, "along_the_path": {"before": {"eV_against_the_top_on_the_structures_mesh": -0.57, "parting_Si10–Cl12_Å": 2.12, "bonded": "N to 1 Si; Si to 1 Co and 1 Si"}, "top": {"eV_against_the_top_on_the_structures_mesh": 0.0, "parting_Si10–Cl12_Å": 2.95, "bonded": "N to 1 Si; Si to 1 Co and 3 Si; Cl to 1 Si"}, "after": {"eV_against_the_top_on_the_structures_mesh": -0.07, "parting_Si10–Cl12_Å": 3.43, "bonded": "N to 1 Si; Si to 1 Co and 2 Si; Cl to 1 Si"}}, "at_the_top": {"bonds_to_the_slab_Å": {"N5–Si(s)": [2.07], "Si10–Co(s)": [2.13], "Si10–Si(s)": [2.58, 2.74, 2.89], "Cl12–Si(s)": [2.21]}, "own_bonds_Å": {"C1–N5": 1.49, "N5–C6": 1.49, "N5–Si10": 1.85, "Si10–Cl11": 2.07}, "bader_charge_e": -0.56, "bader_charges_e": {"C1": 0.28, "N5": -1.48, "C6": 0.28, "Si10": 1.58, "Cl11": -0.72, "Cl12": -0.71}, "work_function_eV": {"clean": 5.15, "with_it": 4.38}, "d_band_centre_of_the_bonded_atoms_when_clean_eV": -1.26, "largest_move_of_a_slab_atom_Å": 0.17, "wavenumbers_cm-1": "81i 46 70 76 108 130 152 181 203 213 232 250 268 288 368 445 554 562 867 998 1070 1092 1140 1209 1386 1413 1413 1424 1434 1444 2938 2939 3009 3015 3024 3046", "structure_Å": "C1 0.00 0.00 2.80; H2 -0.01 -0.36 3.84; H3 0.91 -0.36 2.30; H4 0.00 1.10 2.78; N5 -1.20 -0.50 2.09; C6 -2.43 -0.10 2.84; H7 -3.33 -0.43 2.30; H8 -2.45 1.00 2.91; H9 -2.41 -0.55 3.84; Si10 -1.13 -2.28 1.58; Cl11 -0.66 -3.28 3.33; Cl12 -3.83 -3.27 2.24; Si(s) -1.33 0.01 0.09; Co(s) -1.40 -2.27 -0.53; Si(s) -3.34 -3.37 0.08; Si(s) 0.64 -3.35 0.03"}}, "run_times": ["a search for a fragment's poses with the learned potential PET-MAD (120 atoms): 697 s on 16 vCPUs (AMD EPYC).", "a search for a step's saddles with the learned potential PET-MAD (120 atoms): 688 s on 16 vCPUs (AMD EPYC).", "rev-vdW-DF2 search for a saddle and its ends in our DFT code, with the learned potential PET-MAD choosing the steps, 2 runs (120 atoms): 325 to 1,135 s each on 16 vCPUs (AMD EPYC, Intel Xeon).", "rev-vdW-DF2 relaxation of a slab in our DFT code (108 atoms): 32 s on 16 vCPUs (AMD EPYC).", "rev-vdW-DF2 single point on a slab in our DFT code, with a search for lower electronic states, 3 runs (108 to 120 atoms): 19 to 436 s each on 16 vCPUs (AMD EPYC, Intel Xeon).", "r²SCAN+rVV10 single point on a slab in our DFT code, with a search for lower electronic states, 2 runs (108 to 120 atoms): 115 to 131 s each on 16 vCPUs (AMD EPYC).", "optB88-vdW single point on a slab in our DFT code, with a search for lower electronic states, 2 runs (108 to 120 atoms): 45 to 102 s each on 16 vCPUs (AMD EPYC, Intel Xeon).", "RPBE single point on a slab in our DFT code, with a search for lower electronic states, 2 runs (108 to 120 atoms): 34 to 36 s each on 16 vCPUs (AMD EPYC).", "searches for saddles and their ends with a learned potential, and not DFT (120 atoms): 25 s on one shared H100.", "rev-vdW-DF2 force constants of an adsorbate by finite differences in our DFT code, 2 runs (120 atoms): 741 to 1,673 s each on 16 vCPUs (Intel Xeon)."]}